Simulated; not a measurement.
{"formula": "SrCuSb2", "space_group": "P4/nmm", "property": "relaxed structure and formation energy", "method": {"name": "r²SCAN+rVV10", "program": "dft"}, "notes": ["A learned potential took the relaxation's first steps, and DFT finished it. No distortion of lower symmetry was looked for, except any that an order of spins or orbitals brings, so the crystal may be unstable against one.", "The values with spin–orbit coupling rest on a further run, with no atom moved. All the others leave it out.", "The hull is built from a list of measured and predicted phases of these elements, in the same method. Most of those were relaxed by a learned potential and then loosely by DFT, which in a few left the potential's cell as it was.", "In our tests the cohesive energies of 22 transition metals missed by 0.4 eV per atom on average, and a compound carries its elements' errors in proportion.", "The states at the Fermi level are averaged over about 0.1 eV.", "A label such as Sb1 counts that element's sites, in the structure's order.", "The formation energy is relative to fcc Sr (ferromagnetic in r²SCAN+rVV10, unlike the real metal; the moments lower that metal by about 8 meV per Sr atom), fcc Cu and rhombohedral Sb.", "Our list of phases has no other structure of this formula, so none was compared."], "values": {"formation_energy_eV_per_atom": -0.598, "energy_above_hull_meV_per_atom": 26, "cohesive_energy_eV_per_atom": 3.52, "band_gap_eV": 0.0, "states_at_fermi_level_per_eV_per_atom": 0.45, "unenhanced_sommerfeld_coefficient_mJ_per_K2_per_mol_of_atoms": 1.06, "density_g_per_cm3": 6.33, "volume_Å3_per_atom": 25.9, "magnetic_order": "none", "formation_energy_with_spin_orbit_eV_per_atom": -0.602, "band_gap_with_spin_orbit_eV": 0.0, "states_at_fermi_level_with_spin_orbit_per_eV_per_atom": 0.47, "dimensions_of_bonding": 3, "is_polar": false, "nearest_neighbours_Å": {"Cu–Sb": 2.61, "Sb–Sb": 3.11, "Sr–Sb": 3.35}, "neighbours": {"Sr": "8 Sb (4 at 3.35 and 4 at 3.49 Å) and 4 Cu at 3.44 Å [1 more Sb at 4.04 Å]", "Cu": "4 Sb at 2.61 Å, 4 Cu at 3.11 Å and 4 Sr at 3.44 Å", "Sb1": "4 Sb at 3.11 Å and 4 Sr at 3.49 Å", "Sb2": "4 Cu at 2.61 Å and 4 Sr at 3.35 Å"}, "lowest_mixture_of_other_formulas": [{"formula": "SrCu2Sb2", "space_group": "P4/nmm", "share_of_atoms": 0.625, "formation_energy_eV_per_atom": -0.508, "structure_is_from": "the Materials Project"}, {"formula": "SrSb2", "space_group": "P2_1/m", "share_of_atoms": 0.375, "formation_energy_eV_per_atom": -0.818, "structure_is_from": "the Materials Project"}], "energy_above_that_mixture_meV_per_atom": 26}, "structure": {"origin_choice": 2, "cell": {"a": 4.4, "c": 10.706}, "sites": [["Sr", "2c", 0.25, 0.25, 0.2466], ["Cu", "2a", 0.75, 0.25, 0], ["Sb", "2b", 0.75, 0.25, 0.5], ["Sb", "2c", 0.25, 0.25, 0.8693]], "relaxed_in": "r²SCAN+rVV10", "before_relaxation": {"source": "a calculated one from the Alexandria database", "space_group": "P4/nmm", "origin_choice": 2, "cell": {"a": 4.456, "c": 10.738}, "sites": [["Sr", "2c", 0.25, 0.25, 0.2448], ["Cu", "2a", 0.75, 0.25, 0], ["Sb", "2b", 0.75, 0.25, 0.5], ["Sb", "2c", 0.25, 0.25, 0.8673]]}}, "notes_on_the_results": {"notes": ["The relaxed crystal is itself among the listed phases, one from Alexandria.", "No moments survive from a start with parallel spins."], "on_the_method": {"known_error": "On compounds with a large volume per atom in our tests, it missed measured formation enthalpies by 0.06 eV per atom and volumes by 1.7% on average. Its competing phases and elements may have used any of our builds. Put on one zero, their energies agreed within 0.13 meV per atom in nine of ten, but about one magnetic run in fifty ended in another state."}}, "run_times": {"relaxation_and_ground_state": ["The learned potential PET-MAD, first guess at the structure, which DFT may not use (8 atoms): 15 s on 4 vCPUs (Intel Xeon).", "r²SCAN+rVV10 single point, 4 runs (8 atoms): from 9 s (192 k-points, light settings) to 17 s (432 k-points) on 4 vCPUs (AMD EPYC), summing to 51 s.", "r²SCAN+rVV10 relaxation (8 atoms, 196 k-points, 7 steps): 14 s on 16 vCPUs (AMD EPYC).", "r²SCAN+rVV10 single point with band energies (8 atoms, 256 k-points, bands at 121 k-points): 10 s on 16 vCPUs (AMD EPYC).", "r²SCAN+rVV10 single point with density of states (8 atoms, 147 k-points, 1,176-point k-mesh for the density of states): 10 s on 16 vCPUs (AMD EPYC).", "r²SCAN+rVV10+SOC single point with density of states (8 atoms, 147 k-points, 1,176-point k-mesh for the density of states): 26 s on 16 vCPUs (AMD EPYC).", "Together these used 20 vCPU-minutes."]}}